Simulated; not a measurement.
{"step": "SiHI3* → SiI3* + H*", "face": "Mo₃Si(110)", "about": "Part of a network of reactions for the thermal atomic layer deposition of Mo3Si on itself. The slab was cut from the crystal at rev-vdW-DF2's lattice (a = 4.891 Å), and is 6.7 Å thick, with its lowest 44% of atoms held and Si outermost. In rev-vdW-DF2 it had the lowest surface energy of 15 endings of 5 low-index faces that aren't polar, each in its smallest cell, at chemical potentials midway between those of the film's equilibria with its two neighbouring solids. In rev-vdW-DF2's tests of this slab with Cl, CO and an adatom, a finer k-mesh than the energies' moved an energy of adsorption by up to 0.008 eV (0.5%), a wider cell (where the site was the same) by 0.005 eV (0.3%), and more held layers by 0.05 eV (3.1%), where the percentages are of those energies' mean size.", "method": "Plane-wave PAW DFT in our DFT code. rev-vdW-DF2 made the structures and vibrations, from starts that learned potentials proposed, and r²SCAN+rVV10, optB88-vdW and RPBE are single points on those structures. optB88-vdW is close kin to rev-vdW-DF2, so their agreement shows little, and RPBE has no dispersion, so it binds large fragments too weakly. A star marks what is adsorbed. Each fragment is alone in its cell on a clean face, where a film that grows is crowded and rough. Energies are electronic, with no zero-point energy unless they say so. The slab is Mo48Si24, with its lowest 32 atoms held, in a cell of 1.35 nm² by 22.5 Å, with a dipole correction. Its k-mesh is 2×2 shifted for structures and 3×3 shifted for energies, which are extrapolated from a Gaussian smearing of 0.2 eV. Each energy had a search for lower electronic states. rev-vdW-DF2's also tested for a magnet, and the other methods have spin only where it found one. Wavenumbers are with the slab held still, so by the reduced mass the stretch of a bond to one of its atoms is too low, by up to about half where that atom is much the lighter. Reactants and products are each at their lowest found, and apart, from runs that aren't among those timed here. For a metal complex that any cycle doses, a whole silane, H2, O2, O3 and N2O, that is only among the forms in which it lands from the gas. Free molecules and solids were relaxed in rev-vdW-DF2 too, in cells and meshes of their own, and each method has one cutoff for them and the slab. Atoms count as bonded within 1.22 times the sum of their covalent radii plus 0.1 Å, and hollows of different stacking aren't told apart.", "search": "The learned potential PET-MAD began 36 scans and 80 guesses with the bonds half made, and refined the lowest. Another learned potential climbed from 32 copies of the lowest tops. DFT tried 2 of the lowest paths, and a lower one may exist. Moves between sites and conformers are taken to be faster than the step. One calculator jumped between all these structures, which is the likely cause of any warning on its trajectory's energy.", "known_errors": ["Against 15 barriers of small molecules on Ru, Rh, Ir and NiAl, derived from measurements (three are those of functionals that match molecular beams, one of them RPBE), the mean absolute error was 0.41 eV (46% of the mean size) in rev-vdW-DF2, 0.50 (55%) in r²SCAN+rVV10, 0.35 (39%) in optB88-vdW and 0.16 (18%) in RPBE. On average rev-vdW-DF2 put the 7 from the gas 0.56 eV (77%) too low, the 5 splittings on the surface 0.29 eV (31%) too low and the 3 recombinations 0.28 eV (22%) too high. In rev-vdW-DF2, 29 differences between them of over 0.2 eV (0.87 on average) were 58% off, and 86% had the right sign. So rev-vdW-DF2 missed our pass mark (0.2 eV and 25%, with differences under 50% off and 85% right in sign). RPBE met it. Trends between faces are barely tested. No measured case had a halogen, a precursor or a large ligand, or was on Mo or a silicide.", "A random 162 steps were searched again on PET-MAD alone, about three times as hard and from another seed. In rev-vdW-DF2 its top was over 0.1 eV lower (about 14% of a typical barrier) in 24, and that much higher in 11. Only 10 of the lower ones were converged saddles that lead to the products, and those were at most 0.5 eV lower.", "As a test of the program alone, VASP made r²SCAN+rVV10 single points on the same structures for 1099 steps of smaller fragments without spin. Its barriers differed from our DFT code's by a mean 0.004 eV (0.6% of their mean size), and by at most 0.03."], "outcome": "On the lowest proposed path DFT couldn't converge this step's saddle, so the barrier is only an estimate, which may be too high or too low. The top is no stationary point: DFT relaxed it with its reacting coordinates held where PET-MAD's path was highest, and with springs on any other bond within the adsorbate that was about to part. ", "reaction_energy_eV": {"rev-vdW-DF2": -0.13, "r²SCAN+rVV10": -0.14, "optB88-vdW": -0.04, "RPBE": -0.3, "range": "0.26 eV, 170% of their mean size (0.10 eV without RPBE)", "signs": "agree"}, "in_rev-vdW-DF2": {"apart": {"SiHI3*": "I to 1 Mo (×3); Si to 1 Si", "H*": "H to 3 Mo", "SiI3*": "Si to 1 Mo; I to 1 Mo (×2)"}, "at_the_top": {"bonds_to_the_slab_Å": {"I1–Mo(s)": [2.87], "Si2–Si(s)": [2.66], "Si2–Mo(s)": [2.69], "H3–Si(s)": [1.52], "I4–Mo(s)": [3.21], "I5–Mo(s)": [2.87]}, "own_bonds_Å": {"I1–Si2": 2.89, "Si2–I4": 2.67, "Si2–I5": 2.89}, "bader_charge_e": -1.15, "bader_charges_e": {"I1": -0.33, "Si2": 0.44, "H3": -0.59, "I4": -0.34, "I5": -0.33}, "work_function_eV": {"clean": 4.7, "with_it": 4.91}, "d_band_centre_of_the_bonded_atoms_when_clean_eV": -0.28, "largest_move_of_a_slab_atom_Å": 0.2, "wavenumbers_cm-1": "12 25 37 43 51 52 64 95 101 160 201 206 486 640 1926"}}, "doubts": ["Some of these results are doubtful; see the notes after them."], "notes_on_the_results": {"doubts": ["On PET-MAD the molecule broke as it landed in 22 of 112 tries, so it probably also has a faster way to split than this one."]}, "run_times": ["a search for a fragment's poses with the learned potential PET-MAD (77 atoms): 628 s on 16 vCPUs (AMD EPYC).", "a search for a step's saddles with the learned potential PET-MAD (77 atoms): 3,217 s on 16 vCPUs (AMD EPYC).", "rev-vdW-DF2 search for a saddle and its ends in our DFT code, with the learned potential PET-MAD choosing the steps (77 atoms): 4,963 s on 16 vCPUs (AMD EPYC).", "rev-vdW-DF2 relaxation of a slab in our DFT code (72 atoms): 31 s on 16 vCPUs (AMD EPYC).", "rev-vdW-DF2 single point on a slab in our DFT code, with a search for lower electronic states, 3 runs (72 to 77 atoms): 19 to 399 s each on 16 vCPUs (AMD EPYC).", "r²SCAN+rVV10 single point on a slab in our DFT code, with a search for lower electronic states, 2 runs (72 to 77 atoms): 95 to 189 s each on 16 vCPUs (AMD EPYC).", "optB88-vdW single point on a slab in our DFT code, with a search for lower electronic states, 2 runs (72 to 77 atoms): 30 to 79 s each on 16 vCPUs (AMD EPYC).", "RPBE single point on a slab in our DFT code, with a search for lower electronic states, 2 runs (72 to 77 atoms): 39 to 70 s each on 16 vCPUs (AMD EPYC).", "searches for saddles and their ends with a learned potential, and not DFT (77 atoms): 8 s on one shared H100.", "rev-vdW-DF2 force constants of an adsorbate by finite differences in our DFT code (77 atoms): 574 s on 16 vCPUs (AMD EPYC)."]}